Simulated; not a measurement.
{"formula": "Ho3NSe3", "space_group": "C2/c", "property": "band gap under pressure", "method": {"name": "r²SCAN, from cells of slightly less and more volume with the shape and atoms relaxed, at 0 K", "program": "our DFT code", "known_error": "In our tests of r²SCAN on nine mostly stiff crystals without moments, the gap's dE/d ln V was on average 1.0 eV from the measured one and its dE/dP 7 meV per GPa, though a soft crystal's error per GPa can be many times that; none of those tests used our PAW files with 4f in the core."}, "notes": ["With 4f held in the core, the band edges are those of the other electrons, and the real crystal may have a 4f level between them.", "The remaining notes are on the crystal's structure and ground state.", "Ho is calculated as trivalent, with its 4f electrons held in the core, so their moment and levels are left out. Its PAW file is pslibrary's, regenerated with an added f projector that was set by agreement with VASP.", "The gap in r²SCAN is typically 20 to 30% too narrow, by our tests."], "caution": "The crystal's structure or ground state is in some doubt; see the notes after the results.", "values": {"gap_slope_with_pressure_meV_per_GPa": -43.9, "gap_slope_with_log_volume_eV": 3.01, "least_direct_gap_slope_with_log_volume_eV": 3.01, "hydrostatic_bulk_modulus_GPa": 68.6}, "structure": {"cell": {"a": 11.512, "b": 10.091, "c": 12.498, "beta": 112.93}, "sites": [["Ho", "8f", 0.0747, 0.1378, 0.1229], ["Ho", "8f", 0.1809, 0.159, 0.8828], ["Ho", "8f", 0.1807, 0.428, 0.3871], ["N", "8f", 0.2426, 0.1328, 0.0761], ["Se", "8f", 0.0722, 0.1451, 0.627], ["Se", "8f", 0.0802, 0.414, 0.1409], ["Se", "8f", 0.1739, 0.1327, 0.3721]], "relaxed_in": "r²SCAN", "starting_structure": "a calculated one from the Materials Project"}, "ground_state": {"method": "r²SCAN", "program": "our DFT code", "energy_above_hull_meV_per_atom": 0, "band_gap_eV": 1.92, "magnetic_order_without_4f_moments": "none"}, "notes_on_the_results": {"notes": ["With 2% less and more volume (steps of 0.02 in ln V), and the shape and atoms relaxed, the pressure changes by +1.43 and −1.31 GPa, which is a bulk modulus of 68.6 GPa. Each 1% of volume changes a by 0.27%, b by 0.41% and c by 0.34%, and the angles too.", "The r²SCAN gap changes by −61 meV when squeezed and by +59 meV when stretched, so dE/d ln V is 3.01 eV and dE/dP is −43.9 meV per GPa.", "The gap stays direct, so the least direct gap has nearly the same slope.", "The remaining notes are on the crystal's structure and ground state.", "Learned potentials relaxed some other structures of this formula and put them higher, and DFT didn't calculate them, so one may still be lower."]}, "run_times": {"this_property": ["Our DFT code, r²SCAN relaxation in a fixed cell, 7 runs (28 atoms, 75 k-points): from 49 s (4 steps) to 3.1 min (5 steps) on 16 vCPUs, summing to 13 min.", "Our DFT code, r²SCAN single point with band energies, 3 runs (28 atoms, 18 k-points): from 22 s (bands at 26 k-points) to 29 s (bands at 24 k-points) on 16 vCPUs (Intel Xeon), summing to 77 s.", "Together these used 3.7 vCPU-hours."]}}